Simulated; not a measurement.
{"stack_from_the_bottom_up": "Cu(111) | 7 atomic planes of N-terminated WC-type TaN(0001) | Cu(111)", "subject": "The electrical resistance and the adhesion of a thin crystalline layer between two conductors, as at the floor of a via in a chip's wiring.", "series": ["Conductors on both sides of 7 atomic planes of N-terminated WC-type TaN(0001) (what changes is the conductor, and with it the match of the lattices)", "Liners between two crystals of Cu(111) (what changes is the liner, which is one sheet, a film of about 1 nm, or a few such films)"], "method": {"structure": "Plane-wave PAW r²SCAN in our DFT code, at 0 K, with a smooth cutoff centred on 510 eV and no spin–orbit coupling. The slab has 61 atoms and 22 Å², with vacuum beyond it and a dipole correction. Its crystals share one plane lattice, at which each bulk was relaxed along the normal. Each lead's outer planes keep that bulk's spacing, and the upper ones move as one block. The rest was relaxed with 36 k-points in the plane and 0.2 eV of Gaussian smearing, without spin.", "search": "The learned potentials PET-MAD-XS and PET-MAD proposed forms, in 495 relaxations and short anneals. Those varied each crystal's translation and twin, and the number of each lead's atoms at its face (by whole formula units), which come from or go to its bulk. 2 of 2 independent searches ended within 0.01 J/m² of PET-MAD's lowest. r²SCAN relaxed 7 forms, and the lowest that kept both leads' crystals whole is given, whose start PET-MAD had put 0.02 J/m² over its own. The faces, their terminations and orientation, and the repeat were chosen, and not searched. The interfaces were kept sharp, so mixing and reaction weren't tried.", "resistance": "Landauer transmission at zero bias between two semi-infinite perfect crystals, from plane-wave PAW DFT in our DFT code, in r²SCAN, PBEsol and LAK (the meta-GGA of Lebeda, Aschebrock and Kümmel), all on one structure. The junction's potential comes from a slab of 101 atoms, with about 15 Å or more of each crystal, k-points that span 38 Å or more, a Gaussian smearing of 0.1 eV and no search for lower electronic states. Each crystal's potential comes from a bulk run of its own. The plane waves fade out smoothly around 510 eV in r²SCAN, 480 eV in PBEsol and 570 eV in LAK. The conductance per area, G, is averaged over the electrons' energies at 300 K, with the atoms at rest, and is summed over 244 inequivalent k-points in r²SCAN, on a fixed mesh of 22×22. With G₁ and G₂ the perfect crystals' ballistic conductances, the specific resistance is 1/G − (1/G₁ + 1/G₂)/2, a formula that takes the arriving electrons' directions to be randomised. 1 fΩ m² is 10⁻¹⁵ Ω m².", "adhesion": "The work of adhesion parts two materials. A bare lead is left with a perfect, pure face, for which any atoms come from or go to its bulk, and a film stays on its other side. The stack has the same layers from both ends, so only its upper side was parted. Each half keeps the stack's plane lattice, and was shaken and relaxed by r²SCAN, with no search for reconstructions. The energies are single points with 80 k-points and 0.15 eV of smearing, extrapolated to none, each with a search for lower electronic states, which tries other magnetic orders in r²SCAN only. PBEsol and RPBE use r²SCAN's structures, scaled evenly to their own mean volume of the two leads."}, "checks_and_errors": {"resistance": "This method missed its lab check. On sharp joins of 27 pairs of elemental metals, the main method differed from the resistances measured in cold, mostly sputtered multilayers by a factor of 1.8 on average, with 16 too high, and several off by over threefold. A magnet counted by a quarter of the sum of its two spins' resistances. Without the 4 pairs that mix most in those samples the mean factor was 1.6. Where two pairs' measurements differ by over 75%, it ordered them rightly 83% of the time. Through a layer of h-BN it was many orders of magnitude under the one measurement, whose transferred sheet may not have been in clean contact. We found no usable measurement for a conducting liner, a residue or a compound's join. As a second code, SIESTA with TBtrans repeated 88 of our smaller junctions in PBEsol, on the same structures and by the same formula. Of those, 53 had a liner or residue, and 81 were drawn at random. It gave no result on 2 more. It hadn't finished 2 more. Our DFT code's whole resistance differed from SIESTA's by a median 1.9%, and by at most 17%.", "adhesion": "Works of adhesion missed our lab check, on 12 similar pairs, nearly all with Cu. Clean cells at 0 K differed from the measurements, most of which were made hot, by 99% of their size on average (10 too high).", "our_tests_of_these_stacks": "In 12 stacks, longer leads with refined k-points moved the resistance by under 4%, but by 9% through graphene. In eight, denser k-points moved the work by under 1%. Relaxing 4 Å more of each lead moved the work by up to 3%, and the resistance by up to 4% in six joins and by 5, 9 and 21% through three crystalline films. In 11 such stacks drawn at random, a search of twice the effort from another seed found a form over 0.01 J/m² lower once, by 0.08 J/m². The match matters more: Mo(001) | TiN(001) | Mo(001) had about three times the resistance and twice the adhesion with Mo[100] along TiN[110], atom for atom, as with their cube axes aligned, at 8:9 cells.", "limits": "The film has no vacancies or grain boundaries, and its atoms are at rest, so it lacks a real film's own resistivity, and its resistance needn't rise with its thickness. A real liner is often amorphous, off its formula or oxidised. A small repeat has no widely spaced misfit dislocations, and fixes the crystals' orientation and strain."}, "layers_in_r²SCAN": {"lower Cu": {"crystal": "fcc", "surface_cells": 4, "principal_strains_in_the_plane_percent": [0.2, 0.2], "strain_along_the_normal_percent": -0.1}, "TaN": {"crystal": "WC type", "surface_cells": 3, "principal_strains_in_the_plane_percent": [-0.4, -0.4], "height_from_its_lowest_atom_to_its_highest_A": 8.34, "mean_and_largest_distance_of_an_atom_from_its_crystal's_site_A": [0.07, 0.28], "least_angle_between_its_closest_rows_of_metal_atoms_and_those_of_the_crystal_below_deg": 30}, "upper Cu": {"crystal": "fcc", "surface_cells": 4, "principal_strains_in_the_plane_percent": [0.2, 0.2], "strain_along_the_normal_percent": -0.1, "least_angle_between_its_closest_rows_of_metal_atoms_and_those_of_the_crystal_below_deg": 30, "orientation": "the lower lead's, turned by 180° about the normal"}, "atoms_added_to_the_lower_and_the_upper_lead's_perfect_face": [0, 0]}, "resistance": {"by_method": {"r²SCAN": {"specific_resistance_fOhm_m2": 5.81, "conductance_per_fOhm_m2": 0.1492, "perfect_crystal's_ballistic_conductance_per_fOhm_m2": 1.12, "percent_of_channels_reflected": 86.7, "change_in_the_resistance_on_every_other_k_point_percent": 4.2}, "PBEsol": {"specific_resistance_fOhm_m2": 4.98, "conductance_per_fOhm_m2": 0.1703, "perfect_crystal's_ballistic_conductance_per_fOhm_m2": 1.12, "percent_of_channels_reflected": 84.8, "change_in_the_resistance_on_every_other_k_point_percent": 3.7}, "LAK": {"specific_resistance_fOhm_m2": 7.13, "conductance_per_fOhm_m2": 0.1245, "perfect_crystal's_ballistic_conductance_per_fOhm_m2": 1.12, "percent_of_channels_reflected": 88.9, "change_in_the_resistance_on_every_other_k_point_percent": 2.2}}, "range_across_methods_as_percent_of_their_mean": 36.1, "what_it_adds_to_a_via_of_10_by_10_nm_in_r²SCAN_ohm": 58.1}, "adhesion": {"TaN | upper Cu": {"work_of_adhesion_J_m2": {"r²SCAN": 2.37, "PBEsol": 2.5, "RPBE": 1.2}, "work_functions_of_the_parted_faces_in_r²SCAN_eV": {"lower half": 6.43, "upper half": 4.84}}}, "other_low_forms": [{"r²SCAN_energy_over_the_given_form_J_m2": 0.036, "r²SCAN_specific_resistance_fOhm_m2": 5.79}], "bonds_and_charges_in_r²SCAN": {"lower Cu | TaN": {"spacing_of_the_two_first_layers_A": 1.65, "their_ranges_of_heights_A": [0.21, 0.12], "pairs_of_the_two_materials": {"Cu-N": {"shortest_A": 1.88, "within_2.44_A": {"per_nm2": 31.5, "mean_A": 2.1}}, "Cu-Ta": {"shortest_A": 2.91, "within_3.32_A": {"per_nm2": 13.5, "mean_A": 2.92}}}, "atoms_at_the_interface": {"lower Cu": {"Cu": {"atoms": 4, "mean_bader_charge_e": 0.3}}, "TaN": {"N": {"atoms": 3, "mean_bader_charge_e": -1.49}}}}, "TaN | upper Cu": {"spacing_of_the_two_first_layers_A": 1.65, "their_ranges_of_heights_A": [0.12, 0.21], "pairs_of_the_two_materials": {"N-Cu": {"shortest_A": 1.88, "within_2.44_A": {"per_nm2": 31.5, "mean_A": 2.1}}, "Ta-Cu": {"shortest_A": 2.91, "within_3.32_A": {"per_nm2": 13.5, "mean_A": 2.92}}}, "atoms_at_the_interface": {"TaN": {"N": {"atoms": 3, "mean_bader_charge_e": -1.49}}, "upper Cu": {"Cu": {"atoms": 4, "mean_bader_charge_e": 0.3}}}}, "the leads' deeper relaxed planes": {"lower Cu": {"Cu": {"atoms": 8, "mean_bader_charge_e": 0.01}}, "upper Cu": {"Cu": {"atoms": 8, "mean_bader_charge_e": 0.01}}}, "net_bader_charge_e_per_nm2": {"lower Cu": 5.6, "TaN": -11.2, "upper Cu": 5.6}}, "structure": {"about": "The relaxed slab. Its first 8 atoms and its next 8 are perfect crystal, which the lower and the upper lead continue.", "cell_A": [[5.0667, 0.0, 0.0], [-2.5333, 4.3879, 0.0], [0.0, 0.0, 42.0]], "atoms_A": [["Cu", 0.0, 2.925, 8.562], ["Cu", 1.267, 0.731, 8.562], ["Cu", 2.533, 2.925, 8.562], ["Cu", 3.8, 0.731, 8.562], ["Cu", -1.267, 3.657, 6.5], ["Cu", 0.0, 1.463, 6.5], ["Cu", 1.267, 3.657, 6.5], ["Cu", 2.533, 1.463, 6.5], ["Cu", 3.806, 0.736, 32.462], ["Cu", 2.54, 2.93, 32.462], ["Cu", 1.273, 0.736, 32.462], ["Cu", 0.006, 2.93, 32.462], ["Cu", 2.54, 1.468, 34.523], ["Cu", 1.273, 3.662, 34.523], ["Cu", 0.006, 1.468, 34.523], ["Cu", -1.26, 3.662, 34.523], ["Cu", 3.827, 0.667, 14.784], ["Cu", 2.528, 2.906, 14.581], ["Cu", 1.291, 0.76, 14.788], ["Cu", -0.059, 2.904, 14.791], ["Cu", 2.548, 1.426, 12.661], ["Cu", 1.244, 3.63, 12.66], ["Cu", -0.001, 1.442, 12.729], ["Cu", -1.261, 3.659, 12.663], ["Cu", 1.262, 2.177, 10.619], ["Cu", 0.0, 4.378, 10.6], ["Cu", -1.26, 2.183, 10.62], ["Cu", 5.064, -0.004, 10.62], ["N", 0.013, 4.374, 16.34], ["N", 0.014, 1.448, 16.348], ["N", 2.548, 2.911, 16.459], ["Ta", -0.821, 2.911, 17.603], ["Ta", 1.705, 4.378, 17.602], ["Ta", 1.705, 1.444, 17.602], ["N", 0.019, 4.374, 19.092], ["N", 0.019, 1.448, 19.093], ["N", 2.553, 2.911, 19.098], ["Ta", -0.825, 2.911, 20.511], ["Ta", 1.708, 4.373, 20.512], ["Ta", 1.708, 1.448, 20.511], ["N", 0.019, 4.373, 21.932], ["N", 0.019, 1.448, 21.93], ["N", 2.553, 2.911, 21.925], ["Ta", -0.821, 2.911, 23.421], ["Ta", 1.705, 4.378, 23.422], ["Ta", 1.706, 1.443, 23.421], ["N", 0.014, 4.374, 24.683], ["N", 0.014, 1.448, 24.676], ["N", 2.548, 2.911, 24.565], ["Cu", -0.051, 2.907, 26.231], ["Cu", 1.299, 0.762, 26.238], ["Cu", 2.536, 2.908, 26.443], ["Cu", 3.837, 0.67, 26.238], ["Cu", -1.255, 3.664, 28.36], ["Cu", 0.005, 1.448, 28.294], ["Cu", 1.25, 3.636, 28.362], ["Cu", 2.554, 1.431, 28.364], ["Cu", 0.003, 0.001, 30.403], ["Cu", -1.254, 2.189, 30.404], ["Cu", 0.006, 4.383, 30.424], ["Cu", 1.268, 2.183, 30.404]]}, "run_times": ["r²SCAN relaxation of a bulk crystal, in our DFT code (1 atoms): 4 s on 8 vCPUs (AMD EPYC).", "r²SCAN relaxation of a bulk crystal, in our DFT code (2 atoms): 9 s on 16 vCPUs (AMD EPYC).", "r²SCAN relaxation of the bulk crystals on their common plane lattice, in our DFT code (1 atoms): 17 s on 16 vCPUs (AMD EPYC).", "search for the stack's forms with the learned potentials PET-MAD-XS and PET-MAD, 2 runs (61 atoms): 346 to 350 s each on 16 vCPUs (AMD EPYC, Intel Xeon).", "r²SCAN relaxation of the stack, in our DFT code, 7 runs (60 to 61 atoms): 19 to 44 s each on one H200.", "r²SCAN single point of a strained bulk crystal, in our DFT code (1 atoms): 23 s on 16 vCPUs (AMD EPYC).", "r²SCAN single point, in our DFT code, 3 runs (41 to 61 atoms): 41 to 44 s each on one H200.", "r²SCAN relaxation of one of the parted halves, in our DFT code (41 atoms): 13 s on one H200.", "PBEsol relaxation of a bulk crystal, in our DFT code (1 atoms): 6 s on 8 vCPUs (AMD EPYC).", "PBEsol single point, in our DFT code, 2 runs (20 to 41 atoms): 78 to 335 s each on 16 vCPUs (AMD EPYC).", "RPBE relaxation of a bulk crystal, in our DFT code (1 atoms): 6 s on 8 vCPUs (AMD EPYC).", "RPBE single point, in our DFT code, 2 runs (20 to 41 atoms): 90 to 346 s each on 16 vCPUs (AMD EPYC).", "r²SCAN relaxation of one of the parted halves, in our DFT code (20 atoms): 24 s on 16 vCPUs (AMD EPYC).", "r²SCAN single point, in our DFT code (20 atoms): 222 s on 16 vCPUs (AMD EPYC).", "PBEsol single point, in our DFT code (61 atoms): 27 s on one H200.", "RPBE single point, in our DFT code (61 atoms): 38 s on one H200.", "r²SCAN transmission in our DFT code, 2 runs (101 atoms): 42 to 43 s each on one H200.", "PBEsol transmission in our DFT code (101 atoms): 39 s on one H200.", "LAK transmission in our DFT code (101 atoms): 60 s on one H200."]}